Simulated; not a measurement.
{"fragment": "Ru(acac)2(CO)2", "formula": "RuC12H14O6", "covered_by": "CH3*, 8 in the cell, or 5.0 a nm²", "abbreviations": {"acac": "acetylacetonate, C5H7O2"}, "face": "Ru(0001)", "about": "Part of a network of reactions for the thermal atomic layer deposition of Ru on itself. The slab was cut from the crystal at rev-vdW-DF2's lattice (a = 2.711, c = 4.276 Å), and is 6.4 Å thick, with its lowest 50% of atoms held. In rev-vdW-DF2's tests of this slab with Cl, CO and an adatom, a finer k-mesh than the energies' moved an energy of adsorption by up to 0.01 eV (0.5%), a wider cell (where the site was the same) by 0.01 eV (0.6%), and more held layers by 0.07 eV (3.3%), where the percentages are of those energies' mean size.", "method": "Plane-wave PAW DFT in our DFT code. rev-vdW-DF2 made the structures and vibrations, from starts that learned potentials proposed, and r²SCAN+rVV10, optB88-vdW and RPBE are single points on those structures. optB88-vdW is close kin to rev-vdW-DF2, so their agreement shows little. RPBE has no dispersion, so it binds large fragments too weakly, to the slab and to each other. A star marks what is adsorbed. Energies are electronic, with no zero-point energy unless they say so. PET-MAD ran with D3 dispersion. The slab is Ru100, with its lowest 50 atoms held, in a cell of 1.59 nm² by 27.5 Å, with a dipole correction. Its k-mesh is 2×2 shifted for structures and 3×3 shifted for energies, which are extrapolated from a Gaussian smearing of 0.2 eV. Each energy had a search for lower electronic states. rev-vdW-DF2's also tested for a magnet, and the other methods have spin only where it found one. In a bond or a structure the slab's atoms are marked (s) and the layer's (l), and z is from the slab's highest atom under the layer alone. Atoms count as bonded within 1.22 times the sum of their covalent radii plus 0.1 Å, and hollows of different stacking aren't told apart. Wavenumbers are with the slab held still, so by the reduced mass the stretch of a bond to one of its atoms is too low, by up to about half where that atom is much the lighter. The layer is held still too, so the stretch of a heavy atom's bond to one of its light atoms can be several times too low. The layer's copies are spectators, and whatever the equation names is added to them. Every structure has that same count, which stay whole on the slab but are arranged anew, and its energy is taken against the layer alone, as its own search arranged it, which needn't be the lowest way. What is added can squeeze the spectators into the rest of a small cell, which can cost more than on a wide face at this coverage. Only a metal atom that is added, bare or in a complex, may bond to spectators, and not if one of its ligands is their like. Any other bond to one counts as another species, and so as another step. Whether such a layer would form, or last at a process's temperature, isn't tested here.", "the_layer_alone_in_rev-vdW-DF2": {"copies_by_their_bonds": {"C to 3 Ru": 8}}, "known_errors": ["Against 9 binding energies of H, O and small molecules on Ru, Rh and Ir, derived from measurements, the mean absolute error was 0.33 eV (29% of the mean size) in rev-vdW-DF2, 0.49 (43%) in r²SCAN+rVV10, 0.33 (29%) in optB88-vdW and 0.29 (25%) in RPBE. In rev-vdW-DF2, all of them were too strong. RPBE's error is mostly that of NH₃ and two alkanes, which it binds too weakly or not at all. In rev-vdW-DF2, 7 differences between them of over 0.2 eV (0.61 on average) were 25% off, and 100% had the right sign. So rev-vdW-DF2 missed our pass mark (0.2 eV and 25%, with differences under 50% off and 85% right in sign). Trends between faces are barely tested. No measured case had a halogen, a precursor or a large ligand, or was on Mo or a compound.", "In all 26 whole reactions that were checked against tabulated enthalpies (of metal halides, carbonyls and RuO₄), all four methods put the way from the gaseous precursor to the film too far uphill, by a mean 1.6 to 1.9 eV a molecule (47% to 57% of the mean size). Their spread doesn't show this error, and how it's shared among the steps is unknown.", "That check is of clean faces. Among spectators only two values were checked, water's binding among O on Ru and CO's barrier to burning among O on Rh (with 0.44 of a layer, against the measured 0.5), and the mean absolute error was 0.18 eV (20% of the mean size) in rev-vdW-DF2, 0.33 (37%) in r²SCAN+rVV10, 0.18 (21%) in optB88-vdW and 0.27 (30%) in RPBE. These are too few for a pass.", "A lower arrangement may exist. A fragment that is no step's reactant has seldom had such a start.", "Of 161 random states and tops on covered faces, a search twice as long from another seed found one lower by over 0.1 eV for 29 (18%), by 1.12 eV at most, and only a higher one for 25. It found one for 1 of the 2 that had none.", "In 14 random cases with no spin in the narrower cells, VASP's r²SCAN+rVV10 gave the saddles' heights over their two ends within 0.008 eV of this program's on average (1.0% of their mean size), and 0.04 eV at worst."], "search": "The learned potential PET-MAD relaxed 56 starts, and then 48 changes to the lowest. The starts brought the free molecule down onto the layer or into a hole in it, or took its poses from the clean face, so a lower form may lie behind a barrier. Another learned potential relaxed the lowest again. DFT relaxed 5 of the proposed structures.", "reaction": "Ru(acac)2(CO)2(g) → Ru(acac)2(CO)2*", "its_energy_eV": {"covered": {"rev-vdW-DF2": -1.53, "r²SCAN+rVV10": -2.04, "optB88-vdW": -1.93, "RPBE": 2.3, "range": "4.34 eV, 223% of their mean size (0.51 eV without RPBE)", "signs": "differ, but only by RPBE's"}, "clean": {"rev-vdW-DF2": -2.88, "r²SCAN+rVV10": -3.7, "optB88-vdW": -2.76, "RPBE": 0.52}}, "rise_from_the_clean_face_eV": {"rev-vdW-DF2": 1.35, "r²SCAN+rVV10": 1.66, "optB88-vdW": 0.83, "RPBE": 1.78, "range": "0.95 eV, 68% of their mean size (0.83 eV without RPBE)", "signs": "agree"}, "in_rev-vdW-DF2": {"bonded": "Ru to 1 Ru; C to 1 Ru (×4); O to 1 Ru (×2)", "bonded_on_the_clean_face": "Ru to 1 Ru; O to 1 Ru (×3); C to 1 Ru (×2); H to 1 Ru; C to 2 Ru", "bonds_to_the_slab_Å": {"Ru1–Ru(s)": [2.95], "C6–Ru(s)": [2.49], "O7–Ru(s)": [2.05], "C8–Ru(s)": [2.25], "C10–Ru(s)": [2.35], "O15–Ru(s)": [2.08], "C32–Ru(s)": [1.9]}, "own_bonds_Å": {"C2–C6": 1.52, "Ru1–O7": 2.13, "C6–O7": 1.4, "C6–C8": 1.46, "C8–C10": 1.42, "C10–C11": 1.51, "Ru1–O15": 2.12, "C10–O15": 1.37, "C16–C20": 1.51, "Ru1–O21": 2.08, "C20–O21": 1.28, "C20–C22": 1.4, "C22–C24": 1.4, "C24–C25": 1.51, "Ru1–O29": 2.06, "C24–O29": 1.28, "Ru1–C30": 1.83, "C30–O31": 1.16, "Ru1–C32": 2.15, "C32–O33": 1.23}, "bader_charge_e": -1.21, "bader_charges_e": {"Ru1": 1.23, "C2": 0.03, "C6": 0.41, "O7": -1.02, "C8": -0.1, "C10": 0.47, "C11": 0.02, "O15": -1.06, "C16": 0.02, "C20": 0.74, "O21": -1.09, "C22": -0.06, "C24": 0.75, "C25": 0.02, "O29": -1.07, "C30": 0.91, "O31": -1.13, "C32": 0.57, "O33": -1.12}, "work_function_eV": {"the_layer_alone": 3.79, "with_it": 3.76}, "wavenumbers_cm-1": "36 49 60 71 80 88 92 94 108 113 117 156 159 162 180 202 206 208 223 238 246 263 266 269 278 284 290 325 337 380 413 418 432 434 455 487 526 534 543 557 571 574 595 622 645 650 670 771 802 821 858 928 935 936 969 982 997 1002 1010 1016 1017 1044 1144 1187 1206 1255 1258 1329 1342 1346 1357 1365 1396 1408 1415 1417 1421 1424 1427 1436 1450 1514 1533 1546 1941 2758 2917 2922 2945 2950 3006 3007 3010 3031 3046 3051 3052 3066 3111", "to_the_nearest_spectators_Å": ["H5–H(l) 1.99", "H14–H(l) 2.03", "O33–H(l) 2.29"], "structure_Å": "Ru1 0.00 0.00 2.88; C2 3.89 0.92 3.16; H3 3.37 0.87 4.13; H4 4.88 0.47 3.27; H5 4.02 1.98 2.89; C6 3.05 0.17 2.14; O7 1.79 0.73 1.97; C8 3.11 -1.28 2.21; H9 4.01 -1.68 2.69; C10 2.02 -2.19 2.13; C11 2.15 -3.54 2.80; H12 1.72 -4.38 2.20; H13 1.55 -3.52 3.73; H14 3.19 -3.79 3.03; O15 0.71 -1.81 2.02; C16 2.21 -1.43 6.37; H17 2.56 -0.45 6.73; H18 3.04 -1.89 5.83; H19 1.94 -2.05 7.23; C20 1.04 -1.23 5.43; O21 1.32 -0.54 4.39; C22 -0.20 -1.81 5.72; H23 -0.27 -2.38 6.65; C24 -1.34 -1.75 4.91; C25 -2.57 -2.53 5.31; H26 -3.47 -1.93 5.10; H27 -2.63 -3.44 4.70; H28 -2.55 -2.82 6.37; O29 -1.47 -1.12 3.80; C30 -0.44 1.54 3.77; O31 -0.69 2.49 4.39; C32 -1.81 0.45 1.82; O33 -2.95 0.56 2.27; Ru(s) -0.94 0.50 0.14; Ru(s) 4.37 0.50 0.06; Ru(s) 1.72 0.57 -0.07; Ru(s) 3.04 -1.86 0.05; Ru(s) 0.37 -1.85 -0.04; H(l) 2.64 3.15 2.06; H(l) 5.01 -3.85 2.13; H(l) -5.21 0.32 2.51"}, "run_times": ["a search for a fragment's layers with the learned potential PET-MAD (200 atoms): 6,570 s on 16 vCPUs (AMD EPYC).", "anneals by molecular dynamics, and relaxations with a learned potential, and not DFT (132 atoms): 77 s on one shared H100.", "relaxations with a learned potential, and not DFT, 2 runs (132 to 165 atoms): 1 to 3 s each on one shared H100.", "rev-vdW-DF2 relaxation of a slab in our DFT code, 9 runs (132 to 165 atoms): 134 to 2,123 s each on 16 vCPUs (AMD EPYC, Intel Xeon).", "rev-vdW-DF2 single point on a slab in our DFT code, with a search for lower electronic states, 4 runs (132 atoms): 60 to 1,192 s each on 16 vCPUs (AMD EPYC).", "a search for a fragment's poses with the learned potential PET-MAD (133 atoms): 1,183 s on 16 vCPUs (AMD EPYC).", "a search for a fragment's poses among spectators with the learned potential PET-MAD (165 atoms): 2,531 s on 16 vCPUs (AMD EPYC).", "r²SCAN+rVV10 single point on a slab in our DFT code, with a search for lower electronic states, 4 runs (132 to 165 atoms): 427 to 904 s each on 16 vCPUs (AMD EPYC, Intel Xeon).", "optB88-vdW single point on a slab in our DFT code, with a search for lower electronic states, 4 runs (132 to 165 atoms): 139 to 161 s each on 16 vCPUs (AMD EPYC).", "RPBE single point on a slab in our DFT code, with a search for lower electronic states, 4 runs (132 to 165 atoms): 101 to 162 s each on 16 vCPUs (AMD EPYC, Intel Xeon).", "a run of our DFT code that needed more memory, 4 runs (132 to 165 atoms): 451 to 2,020 s each on 16 vCPUs (AMD EPYC, Intel Xeon).", "rev-vdW-DF2 single point on a slab in our DFT code, with a search for lower electronic states, 4 runs (132 to 165 atoms): 490 to 898 s each on 32 vCPUs (AMD EPYC, Intel Xeon).", "rev-vdW-DF2 force constants of an adsorbate by finite differences in our DFT code, 6 runs (165 atoms): 1,561 to 2,686 s each on 16 vCPUs (AMD EPYC, Intel Xeon).", "rev-vdW-DF2 relaxation with a molecule's height held in our DFT code, with the learned potential PET-MAD choosing the steps, 2 runs (165 atoms): 848 to 937 s each on 16 vCPUs (AMD EPYC)."]}